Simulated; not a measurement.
{"material": "P6₃/mmc V₂AlC(0001) on Pa-3 CuS₂(100)", "family": "joints between two conductors", "design": {"substrate": "CuS2", "film": "V2AlC", "fit": 1}, "method": "One abrupt interface between two stoichiometric slabs in vacuum, at 0 K, with the film strained to the substrate. Indices are on the axes of each space group's standard setting. Each crystal was relaxed beforehand in r²SCAN+rVV10 in VASP. The learned potential PET-MAD ranked its faces and endings, and with D3 chose the arrangement, and but for magnetic metals and some other magnets set the film's thinning and inner displacements and each slab's far face, which DFT holds as they are. r²SCAN+rVV10 in our DFT code (PAW, 480 eV, dipole correction) relaxed up to 6 Å on each side of the interface, and the same atoms of each slab alone, for up to three pairs of endings. The values are those of the pair with the highest work of separation less the cost of its two cuts, which is the potential's less what the bare slabs gain in DFT.", "check_against_measurements": {"summary": "The works were compared with published values for 30 pairs. The 6 pairs of solid elements, whose values rest on estimated surface energies, were 0.27 J/m² off (root mean square), but the 24 of a metal on a carbide, nitride or boride, mostly measured as liquid drops and then raised by 28% (the median by which the solid metals' calculated surface energies exceed their liquids' measured surface tensions), were 1.3 J/m² too high on average, and their differences hardly beat predicting none (1.15 against 1.26 J/m²). The work functions of 41 faces, nearly all of elements, were 0.31 eV off, and 0.11 eV too low on average. Works between other compounds, and the distance, are unchecked. About a fifth of the library was added after this comparison: most of its magnets, ordered alloys and semimetals, every crystal of over 24 atoms, and those with Pr, Nd or a noble gas.", "properties": {"work of separation": {"bar": "missed, with an error in a change of 1.18 J/m², against a bar of 0.45 and 1.44 for predicting no change", "least_change_taken_as_resolved": "1.45 J/m²"}, "contact potential": {"bar": "missed, with an error in a change of 0.41 eV, against a bar of 0.30 and 0.82 for predicting no change", "least_change_taken_as_resolved": "0.45 eV"}}}, "warnings": ["Nothing tests how far the two crystals would react in time, or whether this interface could be grown. Other faces, endings or oxygen contents can give very different values."], "caution": "Some of these results are doubtful; see the notes after them.", "substrate": {"formula": "CuS2", "space_group": "Pa-3", "lattice_lengths_A": [5.761, 5.761, 5.761], "face": "(100)", "cells_in_the_ending": 1, "outer_planes_before_relaxing": "S₂, Cu₂ at 0.6 Å, S₂ at 1.2 Å, S₂ at 2.9 Å", "on_the_relaxed_bare_face": "each element's outermost atom lies at a depth of 0.0 Å for S and 0.7 Å for Cu", "bare_work_function_eV": 5.29}, "film": {"formula": "V2AlC", "space_group": "P6_3/mmc", "lattice_lengths_A": [2.88, 2.88, 13.097], "face": "(0001)", "cells_in_the_ending": 1, "outer_planes_before_relaxing": "V, C at 1.1 Å, V at 2.3 Å", "on_the_relaxed_bare_face": "each element's outermost atom lies at a depth of 0.0 Å for V, 1.1 Å for C and 4.4 Å for Al", "note": "The lattice lengths are the unstrained crystal's, and the bare levels the strained film's.", "bare_work_function_eV": 4.89}, "fit": "14 cells of V₂AlC(0001) on 3 of CuS₂(100), with [11-20] along [010], in 99.6 Å² and 184 atoms; the film is strained by +3.8% and −4.6% in the plane and +0.4% along its normal", "values": {"work_of_separation_J_per_m2": 4.83, "shortest_distance_across_A": 2.24, "contact_potential_eV": -0.4}, "standard_errors": {}, "definitions": {"work_of_separation_J_per_m2": "The energy to part the interface into two relaxed slabs, with the film still strained.", "shortest_distance_across_A": "The shortest distance between an atom of the substrate and one of the film.", "contact_potential_eV": "The film's work function less the substrate's, on the bare faces that join."}, "search": ["the learned potential PET-MAD, with D3's dispersion, relaxed 32 placings of 2 pairs of endings, and has a work of separation of 5.40 J/m² for this one", "CuS₂ ends, before relaxing and in one cell of its face, in S₂, Cu₂ at 0.6 Å, S₂ at 1.2 Å, S₂ at 2.9 Å", "V₂AlC ends, before relaxing and in one cell of its face, in V, C at 1.1 Å, V at 2.3 Å"], "other_endings": [], "bonding": "shortest distance across 2.24 Å (V–S, the film's atom first); contacts within 1.17 times their covalent radii and 0.7 Å of both atoms' shortest: V–S 34.2 per nm² at 2.24–2.45 Å, V–Cu 3.0 per nm² at 2.77–2.98 Å", "structure": {"cell_A": [[5.761, 0.0, 0.0], [0.0, 17.282, 0.0], [0.0, 0.0, 38.4]], "symbols": "S S Cu Cu S S S S Cu Cu S S S S Cu Cu S S S S Cu Cu S S S S Cu Cu S S S S Cu Cu S S S S Cu Cu S S S S Cu Cu S S S S Cu Cu S S S S Cu Cu S S S S Cu Cu S S S S Cu Cu S S Al V C V Al V C V Al V C V Al V C V Al V C V Al V C V Al V C V Al V C V Al V C V Al V C V Al V C V Al V C V Al V C V Al V C V Al V C V Al V C V Al V C V Al V C V Al V C V Al V C V Al V C V Al V C V Al V C V Al V C V Al V C V Al V C V Al V C V Al V C V", "substrate_atoms": 72, "positions_from_the_learned_potential_A": [[3.49, 3.61, 7.69], [5.15, 0.73, 7.69], [5.65, 2.95, 8.49], [2.98, 0.07, 8.49], [2.28, 2.37, 8.76], [0.6, 5.25, 8.76], [3.48, 5.16, 10.67], [5.16, 2.27, 10.67], [0.02, 17.28, 11.17], [2.85, 2.88, 11.17], [2.29, 0.59, 11.79], [0.59, 3.47, 11.79], [3.45, 3.49, 13.61], [4.98, 0.62, 14.4], [5.72, 2.79, 13.91], [2.7, 17.03, 13.9], [2.15, 2.42, 14.76], [0.64, 5.08, 14.64], [4.51, 3.96, 18.01], [0.38, 1.4, 18.03], [1.19, 16.71, 17.12], [3.48, 1.09, 15.93], [3.22, 1.32, 18.07], [1.62, 3.94, 18.03], [3.49, 9.37, 7.69], [5.15, 6.49, 7.69], [5.65, 8.71, 8.49], [2.98, 5.83, 8.49], [2.28, 8.13, 8.76], [0.6, 11.01, 8.76], [3.48, 10.92, 10.67], [5.16, 8.03, 10.67], [0.02, 5.76, 11.17], [2.85, 8.64, 11.17], [2.29, 6.35, 11.79], [0.59, 9.23, 11.79], [3.47, 9.27, 13.59], [5.11, 6.45, 13.8], [0.0, 8.69, 13.99], [2.86, 5.75, 13.97], [2.22, 7.98, 14.6], [0.55, 10.79, 14.91], [4.22, 9.28, 17.97], [5.71, 6.55, 18.03], [1.45, 5.67, 16.54], [2.73, 8.31, 16.67], [2.91, 6.51, 18.03], [1.15, 9.14, 18.02], [3.49, 15.13, 7.69], [5.15, 12.25, 7.69], [5.65, 14.47, 8.49], [2.98, 11.59, 8.49], [2.28, 13.89, 8.76], [0.6, 16.77, 8.76], [3.48, 16.68, 10.67], [5.16, 13.79, 10.67], [0.02, 11.52, 11.17], [2.85, 14.4, 11.17], [2.29, 12.11, 11.79], [0.59, 14.99, 11.79], [3.52, 14.88, 13.63], [5.13, 12.08, 13.83], [0.05, 14.33, 14.04], [2.79, 11.46, 13.97], [2.26, 13.61, 14.68], [0.71, 16.49, 14.95], [4.87, 16.09, 18.12], [5.25, 13.15, 17.35], [0.15, 11.06, 17.19], [3.15, 13.36, 16.67], [2.46, 11.69, 18.08], [2.15, 14.91, 18.05], [0.79, 13.92, 30.71], [5.15, 13.09, 28.5], [0.89, 12.27, 27.38], [0.74, 13.91, 26.24], [5.09, 13.09, 24.08], [0.72, 13.9, 21.99], [0.89, 12.32, 20.81], [5.16, 13.1, 19.63], [2.02, 16.39, 30.71], [0.63, 15.56, 28.5], [2.12, 14.74, 27.38], [1.97, 16.38, 26.24], [0.57, 15.56, 24.08], [1.96, 16.39, 21.99], [2.12, 14.75, 20.98], [0.63, 15.52, 19.76], [3.26, 1.57, 30.71], [1.86, 0.75, 28.5], [3.36, 17.21, 27.38], [3.21, 1.57, 26.24], [1.8, 0.75, 24.08], [3.22, 1.56, 21.92], [3.35, 17.17, 20.87], [1.83, 0.73, 19.73], [3.67, 13.92, 30.71], [2.27, 13.09, 28.5], [3.77, 12.27, 27.38], [3.62, 13.91, 26.24], [2.21, 13.09, 24.08], [3.63, 13.91, 22.0], [3.78, 12.32, 20.84], [2.28, 13.17, 19.77], [4.9, 16.39, 30.71], [3.51, 15.56, 28.5], [5.0, 14.74, 27.38], [4.85, 16.38, 26.24], [3.45, 15.56, 24.08], [4.85, 16.38, 21.99], [5.01, 14.71, 20.87], [3.5, 15.52, 19.82], [0.38, 1.57, 30.71], [4.74, 0.75, 28.5], [0.48, 17.21, 27.38], [0.33, 1.57, 26.24], [4.68, 0.75, 24.08], [0.31, 1.55, 21.92], [0.47, 17.16, 20.86], [4.72, 0.66, 19.68], [1.61, 4.04, 30.71], [0.21, 3.22, 28.5], [1.71, 2.39, 27.38], [1.56, 4.04, 26.24], [0.15, 3.22, 24.08], [1.57, 4.01, 21.87], [1.71, 2.35, 20.8], [0.2, 3.17, 19.64], [2.84, 6.51, 30.71], [1.45, 5.69, 28.5], [2.95, 4.86, 27.38], [2.8, 6.5, 26.24], [1.39, 5.68, 24.08], [2.82, 6.51, 21.86], [2.96, 4.84, 20.78], [1.45, 5.69, 19.64], [4.49, 4.04, 30.71], [3.09, 3.22, 28.5], [4.59, 2.39, 27.38], [4.44, 4.04, 26.24], [3.04, 3.22, 24.08], [4.44, 4.02, 21.87], [4.6, 2.35, 20.8], [3.11, 3.16, 19.61], [5.73, 6.51, 30.71], [4.33, 5.69, 28.5], [0.06, 4.86, 27.38], [5.68, 6.5, 26.24], [4.27, 5.68, 24.08], [5.69, 6.51, 21.86], [0.08, 4.84, 20.79], [4.35, 5.65, 19.63], [1.2, 8.98, 30.71], [5.56, 8.15, 28.5], [1.3, 7.33, 27.38], [1.15, 8.97, 26.24], [5.5, 8.15, 24.08], [1.17, 8.98, 21.89], [1.33, 7.35, 20.77], [5.58, 8.2, 19.63], [2.43, 11.45, 30.71], [1.04, 10.62, 28.5], [2.53, 9.8, 27.38], [2.39, 11.44, 26.24], [0.98, 10.62, 24.08], [2.39, 11.46, 21.95], [2.57, 9.84, 20.8], [1.1, 10.67, 19.72], [4.08, 8.98, 30.71], [2.68, 8.15, 28.5], [4.18, 7.33, 27.38], [4.03, 8.97, 26.24], [2.62, 8.15, 24.08], [4.06, 8.98, 21.89], [4.2, 7.35, 20.77], [2.71, 8.21, 19.61], [5.31, 11.45, 30.71], [3.92, 10.62, 28.5], [5.41, 9.8, 27.38], [5.27, 11.44, 26.24], [3.86, 10.62, 24.08], [5.27, 11.46, 21.92], [5.44, 9.84, 20.8], [3.91, 10.71, 19.7]], "relaxed_positions_A": [[3.49, 3.61, 7.69], [5.15, 0.73, 7.69], [5.65, 2.95, 8.49], [2.98, 0.07, 8.49], [2.28, 2.37, 8.76], [0.6, 5.25, 8.76], [3.48, 5.16, 10.67], [5.16, 2.27, 10.67], [0.02, 17.28, 11.17], [2.85, 2.88, 11.17], [2.29, 0.59, 11.79], [0.59, 3.47, 11.79], [3.45, 3.45, 13.55], [5.02, 0.64, 14.44], [5.71, 2.83, 13.96], [2.68, 17.17, 13.96], [2.16, 2.29, 14.65], [0.65, 5.06, 14.65], [4.5, 3.96, 18.04], [0.35, 1.41, 18.07], [1.21, 16.69, 17.18], [3.57, 1.2, 15.99], [3.2, 1.33, 18.11], [1.62, 3.94, 18.07], [3.49, 9.37, 7.69], [5.15, 6.49, 7.69], [5.65, 8.71, 8.49], [2.98, 5.83, 8.49], [2.28, 8.13, 8.76], [0.6, 11.01, 8.76], [3.48, 10.92, 10.67], [5.16, 8.03, 10.67], [0.02, 5.76, 11.17], [2.85, 8.64, 11.17], [2.29, 6.35, 11.79], [0.59, 9.23, 11.79], [3.46, 9.27, 13.54], [5.09, 6.43, 13.84], [-0.0, 8.69, 14.0], [2.85, 5.74, 13.98], [2.22, 8.0, 14.6], [0.56, 10.8, 14.95], [4.24, 9.27, 18.03], [5.72, 6.57, 18.06], [1.44, 5.67, 16.56], [2.76, 8.34, 16.66], [2.92, 6.53, 18.04], [1.18, 9.18, 18.05], [3.49, 15.13, 7.69], [5.15, 12.25, 7.69], [5.65, 14.47, 8.49], [2.98, 11.59, 8.49], [2.28, 13.89, 8.76], [0.6, 16.77, 8.76], [3.48, 16.68, 10.67], [5.16, 13.79, 10.67], [0.02, 11.52, 11.17], [2.85, 14.4, 11.17], [2.29, 12.11, 11.79], [0.59, 14.99, 11.79], [3.47, 14.94, 13.58], [5.12, 12.09, 13.86], [-0.0, 14.35, 14.03], [2.81, 11.49, 14.0], [2.23, 13.67, 14.64], [0.72, 16.5, 15.01], [4.85, 16.12, 18.15], [5.3, 13.21, 17.35], [0.15, 11.11, 17.2], [3.26, 13.4, 16.54], [2.56, 11.73, 18.11], [2.16, 14.85, 18.07], [0.76, 13.92, 30.76], [5.13, 13.09, 28.55], [0.86, 12.27, 27.43], [0.71, 13.91, 26.29], [5.07, 13.09, 24.13], [0.7, 13.91, 22.02], [0.87, 12.32, 20.85], [5.15, 13.09, 19.66], [2.0, 16.39, 30.76], [0.6, 15.56, 28.55], [2.1, 14.74, 27.43], [1.95, 16.38, 26.29], [0.54, 15.56, 24.13], [1.94, 16.39, 22.03], [2.11, 14.74, 21.02], [0.64, 15.53, 19.75], [3.23, 1.58, 30.76], [1.83, 0.75, 28.55], [3.33, 17.21, 27.43], [3.18, 1.57, 26.29], [1.77, 0.75, 24.13], [3.19, 1.56, 21.96], [3.33, 17.17, 20.91], [1.81, 0.73, 19.77], [3.64, 13.92, 30.76], [2.25, 13.09, 28.55], [3.74, 12.27, 27.43], [3.59, 13.91, 26.29], [2.19, 13.09, 24.13], [3.63, 13.92, 22.04], [3.78, 12.33, 20.89], [2.28, 13.18, 19.79], [4.88, 16.39, 30.76], [3.48, 15.56, 28.55], [4.98, 14.74, 27.43], [4.83, 16.38, 26.29], [3.42, 15.56, 24.13], [4.83, 16.38, 22.02], [5.01, 14.71, 20.89], [3.5, 15.51, 19.83], [0.35, 1.58, 30.76], [4.71, 0.75, 28.55], [0.45, 17.21, 27.43], [0.3, 1.57, 26.29], [4.66, 0.75, 24.13], [0.29, 1.55, 21.96], [0.46, 17.16, 20.91], [4.71, 0.67, 19.71], [1.58, 4.05, 30.76], [0.19, 3.22, 28.55], [1.68, 2.4, 27.43], [1.54, 4.04, 26.29], [0.13, 3.22, 24.13], [1.55, 4.03, 21.9], [1.7, 2.35, 20.86], [0.19, 3.16, 19.65], [2.82, 6.51, 30.76], [1.42, 5.69, 28.55], [2.92, 4.86, 27.43], [2.77, 6.51, 26.29], [1.36, 5.69, 24.13], [2.81, 6.51, 21.89], [2.95, 4.84, 20.83], [1.46, 5.7, 19.64], [4.46, 4.05, 30.76], [3.07, 3.22, 28.55], [4.57, 2.4, 27.43], [4.42, 4.04, 26.29], [3.01, 3.22, 24.13], [4.43, 4.03, 21.91], [4.58, 2.36, 20.87], [3.1, 3.18, 19.65], [5.7, 6.51, 30.76], [4.3, 5.69, 28.55], [0.04, 4.86, 27.43], [5.65, 6.51, 26.29], [4.24, 5.69, 24.13], [5.68, 6.52, 21.89], [0.07, 4.85, 20.83], [4.36, 5.66, 19.63], [1.17, 8.98, 30.76], [5.54, 8.16, 28.55], [1.27, 7.33, 27.43], [1.13, 8.98, 26.29], [5.48, 8.16, 24.13], [1.17, 8.99, 21.93], [1.33, 7.35, 20.82], [5.6, 8.21, 19.65], [2.41, 11.45, 30.76], [1.01, 10.63, 28.55], [2.51, 9.8, 27.43], [2.36, 11.44, 26.29], [0.95, 10.62, 24.13], [2.39, 11.47, 21.99], [2.57, 9.84, 20.86], [1.13, 10.68, 19.76], [4.05, 8.98, 30.76], [2.66, 8.16, 28.55], [4.15, 7.33, 27.43], [4.01, 8.98, 26.29], [2.6, 8.16, 24.13], [4.05, 8.98, 21.93], [4.2, 7.35, 20.82], [2.72, 8.22, 19.64], [5.29, 11.45, 30.76], [3.89, 10.63, 28.55], [5.39, 9.8, 27.43], [5.24, 11.44, 26.29], [3.83, 10.62, 24.13], [5.28, 11.46, 21.97], [5.44, 9.85, 20.86], [3.93, 10.71, 19.75]], "largest_force_eV_per_A": 0.033}, "notes_on_the_results": {"warnings": ["The joined cell has rearranged, moving an atom of S in CuS₂ by 2.5 Å, and another search could end elsewhere.", "The crystals have begun to react or mix, and the values include that. These atoms have lost at least half of their shortest bonds to their own crystal, and are bonded to the other: 12 S of CuS₂ (from S to V)."]}, "run_times": ["structure search with the learned potential PET-MAD and D3 (184 atoms): 420 s on 16 vCPUs (AMD EPYC).", "r²SCAN+rVV10 relaxation of a slab in our DFT code, 3 runs (72 to 184 atoms): 63 to 1,336 s each on 16 vCPUs (AMD EPYC, Intel Xeon).", "r²SCAN+rVV10 single point of a slab in our DFT code, 3 runs (72 to 184 atoms): 32 to 672 s each on 16 vCPUs (AMD EPYC, Intel Xeon)."]}